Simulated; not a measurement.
{"formula": "PaZrN3", "space_group": "C2/m", "property": "effective masses", "method": {"name": "r²SCAN without spin–orbit coupling or phonons, as the bare bands' conductivity masses, averaged over each edge's carriers at 300 K", "program": "The DFT code and BoltzTraP2 26.3.1", "known_error": "We have no test on f bands, whose masses depend strongly on the functional."}, "notes": ["A carrier's mass is the harmonic mean over directions.", "The distance to the next band is the least at one k-point, among the states within 0.1 eV of the edge.", "In reality an actinide's 5f bands are much changed by spin–orbit coupling and by correlation, which are left out, so the figures for any edge that is made of them are only a rough guide.", "Coordinates of k are in the reciprocal axes of the conventional cell.", "The remaining notes are on the crystal's structure and ground state.", "Few compounds of Pa have been made, so a missing competing phase is likelier than usual.", "The gap in r²SCAN is typically 20 to 30% too narrow, by our tests."], "caution": "Some of these results are doubtful; see the notes after them.", "structure": {"cell": {"a": 13.002, "b": 3.622, "c": 6.313, "beta": 117.77}, "sites": [["Pa", "4i", 0.1329, 0, 0.2846], ["Zr", "4i", 0.3818, 0, 0.207], ["N", "4i", 0.0641, 0, 0.8866], ["N", "4i", 0.2649, 0, 0.7887], ["N", "4i", 0.4145, 0, 0.5745]], "relaxed_in": "r²SCAN", "starting_structure": "a calculated one from the Alexandria database"}, "values": {"electron_mass_mₑ": 0.96, "electron_masses_by_direction_mₑ": {"at 6° from the normal to the ab plane": 0.73, "along b": 1.0, "at 6° from a": 1.3}, "electron_density_of_states_mass_mₑ": 1.1, "effective_density_of_conduction_states_at_300_K_per_cm3": 2.9e+19, "conduction_bottom_at": "Γ", "distance_to_the_next_conduction_band_eV": 0.46, "hole_mass_mₑ": 1.8, "hole_masses_by_direction_mₑ": {"along b": 0.97, "normal to the bc plane": 2.2, "along c": 7.9}, "hole_density_of_states_mass_mₑ": 4.9, "effective_density_of_valence_states_at_300_K_per_cm3": 2.7e+20, "valence_top_at": "near k = (0, 0.52, 0)", "distance_to_the_next_valence_band_eV": 0.31}, "ground_state": {"method": "r²SCAN", "program": "dft", "energy_above_hull_meV_per_atom": 34, "magnetic_order": "none"}, "notes_on_the_results": {"notes": ["HSE06 puts the conduction bottom near k = (1, 0.27, 0), so the electrons' masses may differ from these.", "HSE06 puts the valence top at zone-boundary point k = (1, 0, −0.5), so the holes' masses may differ from these."]}, "run_times": {"this_property": ["r²SCAN single point with band energies (10 atoms, 64 k-points, bands at 112 k-points): 16 s on 4 vCPUs (Intel Xeon).", "r²SCAN single point with band energies, 4 runs (10 atoms, 64 k-points): from 9 s (bands at 300 k-points) to 18 s (bands at 320 k-points) on 16 vCPUs (Intel Xeon), summing to 48 s.", "BoltzTraP2, band interpolation and Boltzmann transport (10 atoms, 3 bands, 635 irreducible k-points): 8 s on 4 vCPUs (AMD EPYC).", "Together these used 14 vCPU-minutes."]}}